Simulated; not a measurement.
{"formula": "Mn2IrGa", "space_group": "P4/mmm", "property": "Mössbauer parameters", "of": {"nucleus": "193Ir"}, "method": {"name": "r²SCAN", "program": "dft", "known_error": "These runs use the DFT code's usual PAW data, as the ground state did."}, "notes": ["The hyperfine field rests on the calculated magnetic order, leaves out its orbital and dipolar parts, which can be as large, and isn't given as a value. It has hardly been tested at this nucleus, and may be several times off.", "Spin–orbit coupling is left out, which can move the gradients at and beside Ir. In our tests it moved some heavy elements' by next to nothing, and Bi's in Bi₂Se₃ by over half.", "The gradients are those of the magnetic state, whose order, uneven filling of the orbitals or slight distortion can give a site a gradient or an asymmetry that the structure's symmetry forbids.", "The line was fitted to shifts from −2.26 to +0.26 mm/s, so one outside that range may be further off.", "The remaining notes are on the crystal's structure and ground state.", "r²SCAN can give a metal moments that are too large, or that the real one lacks, and can choose the wrong order.", "r²SCAN's large moments on Mn made several metals' volumes over 5% too large in our tests."], "values": {"sites": {"Ir": {"isomer_shift_mm_per_s": 0.27, "quadrupole_splitting_mm_per_s": -3.72, "Vzz_1e21_V_per_m2": -24.1, "asymmetry": 0, "Vzz_axis": "along c", "contact_hyperfine_field_T": null}}}, "structure": {"cell": {"a": 3.759, "c": 3.963}, "sites": [["Mn", "2e", 0, 0.5, 0.5], ["Ir", "1a", 0, 0, 0], ["Ga", "1c", 0.5, 0.5, 0]], "relaxed_in": "r²SCAN", "starting_structure": "a calculated one from the Alexandria database"}, "ground_state": {"method": "r²SCAN", "program": "dft", "energy_above_hull_meV_per_atom": 0, "magnetic_order": "antiferromagnetic"}, "notes_on_the_results": {"notes": ["The parameters are for atoms at rest. Velocities are for the γ ray of 73 keV. The splitting has the sign of eQVzz, for the ground level's tabulated quadrupole moment Q of +751 mb (Stone, IAEA, INDC(NDS)-0833, 2021).", "At Ir the calculation gives a contact hyperfine field of zero.", "By Löwdin's projections in the DFT code, Ir's d orbitals hold 8.19 electrons, and dxy + dx²−y² − (dxz + dyz)/2 − dz² is −0.12, with z along the axis of Vzz. These counts move charge from anions to cations, so they compare only between sites with like neighbours, and to about 0.03 electron. A positive imbalance makes Vzz more positive, but uneven p orbitals, which aren't counted, often outweigh it.", "The isomer shift is against Ir metal, from the density at the nucleus by a straight line that is fitted to the measured shifts of 7 sites. So few sites make the known error itself unsure, and five of them are complex ions, which we calculated in salts of our own choice."]}, "run_times": {"this_property": ["r²SCAN single point with electric field gradients (8 atoms, 3,388 k-points, spin-polarised): 44 s on 16 vCPUs (Intel Xeon).", "r²SCAN single point with electric field gradients on a coarser k-mesh as a check (8 atoms, 1,620 k-points, spin-polarised): 79 s on 4 vCPUs (Intel Xeon).", "r²SCAN single point (8 atoms, 784 k-points, spin-polarised): 40 s on 4 vCPUs (Intel Xeon).", "Together these used 20 vCPU-minutes."]}}